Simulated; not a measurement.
{"formula": "CrV2S4", "space_group": "C2/m", "property": "surface energy and work function", "of": {"face": "(1 0 0)", "termination": "half a plane of Cr, with S at 1.28 Å beneath it as cut"}, "method": {"name": "r²SCAN on a slab", "program": "dft", "known_error": "In our r²SCAN tests on four faces of Fe and Ni, work functions were 0.25 to 1.0 eV too low, and Fe's mean surface energy matched measurement; other magnets' are untested."}, "notes": ["The slab was started in the crystal's magnetic order, and no other was tried at the face.", "The surface stress is rough: in our test on one face of a metal, it went from 0.8 to 1.9 N/m with the mesh and the thickness.", "The moments are sizes, for each element's outermost atoms, however deep those lie. Each is within a sphere whose radius is about 0.4 of its atom's shortest bond, so a change in that bond at the face changes the value by that alone.", "The cut leaves half of one plane on each side, and a face that ends in a whole plane can have very different values.", "The cut breaks 14.7 Cr–S (2.40 to 2.44 Å) and 4.9 Cr–V (2.96 Å) bonds per nm², for the two new faces together.", "The slab is bare and stoichiometric. A learned potential (PET-OMat) chose its cut and starting positions, from which r²SCAN relaxed it. A reconstruction may have been missed, and no other thickness was tried.", "The remaining notes are on the crystal's structure and ground state.", "r²SCAN can give a metal moments that are too large, or that the real one lacks, and can choose the wrong order."], "caution": "The crystal's structure or ground state is in some doubt; see the notes after the results.", "structure": {"cell": {"a": 12.551, "b": 3.399, "c": 6.001, "beta": 116.35}, "sites": [["Cr", "2a", 0, 0, 0], ["V", "4i", 0.2615, 0, 0.2997], ["S", "4i", 0.1137, 0, 0.4436], ["S", "4i", 0.3672, 0, 0.0262]], "relaxed_in": "r²SCAN", "starting_structure": "a calculated one from the Materials Project", "slab": {"atoms": 56, "thickness_A": 11.2, "surface_cell": {"a": 6.8, "b": 12.0, "gamma": 89.5}}}, "values": {"surface_energy_J_per_m2": 1.04, "work_function_eV": 3.85, "tensile_surface_stress_averaged_over_directions_N_per_m": -0.1, "outer_atoms_move_out_from_slab_middle_A": {"Cr": -0.4}, "moment_within_spheres_of_topmost_atoms_μB": {"Cr": 3.03, "V": 1.67}, "their_moment_within_spheres_in_the_crystal_μB": {"Cr": 2.66, "V": 1.74}}, "ground_state": {"method": "r²SCAN", "program": "dft", "energy_above_hull_meV_per_atom": 16, "magnetic_order": "antiferromagnetic"}, "notes_on_the_results": {"notes": ["The slab has a gap of 0.16 eV, at whose middle the Fermi level is taken.", "Another cut of this face gives 1.35 J/m², as the mean of its two sides.", "The remaining notes are on the crystal's structure and ground state.", "In its magnetic order, a distortion strains the crystal by up to 0.5% and shifts atoms by up to 0.02 Å, which is averaged out in the structure that is given.", "The ground state's bands, in r²SCAN, touch or overlap only slightly, and that functional can close a real gap."]}, "run_times": {"this_property": ["The learned potential PET-OMat, first guess at the structure, which DFT may not use (14 atoms): 12 s on 4 vCPUs (AMD EPYC).", "The learned potential PET-OMat, screening and relaxations of candidate slabs, 4 runs: from 76 s (at most 96 atoms, 1 face) to 4.5 min (at most 96 atoms, 13 faces) on 16 vCPUs (AMD EPYC), summing to 11 min.", "r²SCAN relaxation in a fixed cell, 4 runs (spin-polarised, cell with vacuum): from 71 s (56 atoms, 18 k-points, 6 steps) to 2.5 min (28 atoms, 36 k-points, 6 steps) on 16 vCPUs (AMD EPYC), summing to 6.4 min.", "r²SCAN single point, 8 runs (spin-polarised): from 41 s (14 atoms, 864 k-points) to 2.1 min (28 atoms, 81 k-points, cell with vacuum) on 16 vCPUs (AMD EPYC), summing to 10 min.", "r²SCAN single point with band energies, 3 runs (spin-polarised, cell with vacuum): from 1.8 min (42 atoms, 72 k-points, bands at 20 k-points) to 4.6 min (56 atoms, 40 k-points, bands at 17 k-points) on 16 vCPUs (AMD EPYC), summing to 9.3 min.", "Together these used 9.9 vCPU-hours.", "These runs were for 4 cuts of its faces together."]}}